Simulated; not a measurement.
{"formula": "Sr2HfO4", "space_group": "I4/mmm", "property": "point defect", "of": {"defect": "La on Sr's site"}, "method": {"name": "r²SCAN supercell at one k-point, searched from several starting structures in PBEsol, corrected for its size, and set against HSE06's band edges", "program": "VASP 6.6.1, with our DFT code for the band edges and the permittivity, and pydefect 0.10.1 for the correction"}, "notes": ["Charges from +1 to −1 were calculated, in a supercell of 63 atoms whose images lie 10.8 Å apart. There, at one mean-value k-point, away from Γ, VASP relaxed eleven defect structures with PBEsol, and then, with r²SCAN, the best at each charge that the defect held. A relaxation stops, often at its first step in the second functional, once it is predicted to gain under 4 meV more in the first or 8 meV in the second, and that gain is counted. One that runs out of steps may have up to 50 meV left. The size correction (after Kumagai and Oba) uses a static permittivity of 16 to 92 by axis.", "The remaining notes are on the crystal's structure and ground state.", "The gap in r²SCAN is typically 20 to 30% too narrow, by our tests."], "caution": "Some of these results are doubtful; see the notes after them.", "values": {"host_band_gap_eV": 5.27, "stable_charges": [1, 0], "further_charges_may_be_stable": true, "transition_levels": [{"charges": "+1/0", "above_valence_band_eV": null, "below_conduction_band_eV": null}], "formation_energy_with_fermi_level_at_valence_band_top_eV": {"+1": -4.09, "0": null}, "formation_energy_with_fermi_level_in_mid_gap_eV": -1.46, "growth_for_these_energies": {"favours_the_defect": "most", "chemical_potentials_from_elements_at_0_K_eV": {"La": -0.28, "Sr": 0.0}, "in_equilibrium_with": ["the phases into which the crystal would decompose, in its place", "elemental Sr", "solid SrO from the Materials Project", "solid La₂O₃ from the Materials Project"]}, "unpaired_electrons": {"+1": 0, "0": 1}}, "structure": {"cell": {"a": 4.09, "c": 12.745}, "sites": [["Sr", "4e", 0, 0, 0.3526], ["Hf", "2a", 0, 0, 0], ["O", "4c", 0, 0.5, 0], ["O", "4e", 0, 0, 0.1643]], "relaxed_in": "r²SCAN", "starting_structure": "a calculated one from the Materials Project"}, "ground_state": {"method": "r²SCAN", "program": "our DFT code", "energy_above_hull_meV_per_atom": 25, "magnetic_order": "none"}, "notes_on_the_results": {"notes": ["The perfect crystal gains by a distortion that a defect or a carrier set off in another calculation, so it is probably unstable at 0 K, and these numbers are for the undistorted form.", "Aligned by the mean electrostatic potential, HSE06's valence-band top lies 0.69 eV below r²SCAN's, and its conduction-band bottom 0.33 eV above r²SCAN's, whose gap is 4.25 eV with the supercell's settings. These values leave out spin–orbit coupling, which hardly changes the ground state's gap. Unless it is said below, a deep level stays put while those edges move, so its depth changes by that edge's shift.", "It isn't known whether the defect can turn negative.", "At a charge of +1, it has 9 O at 2.29 to 2.91 Å, where Sr had 9 O at 2.40 to 2.90 Å. At a charge of 0 the defect has the localised electron. 57% of its orbital is on one La, with 21% in all on three Sr nearby. The La's 9 bonds to O, of 2.29 to 2.91 Å, change by between −0.26 and +0.20 Å. The La moves 0.19 Å relative to those neighbours.", "These energies put the crystal 25 meV per atom above its competing phases of other formulas, which is within the functional's error, so it is taken as level with them, which narrows the chemical potentials' range or fixes them.", "The following capture's numbers are only for information, and aren't settled, since the energy of one of its two charges isn't. At a charge of 0 the defect can capture a hole from the valence-band top, which frees 4.88 eV. The atoms then move, by 6.1 amu^½ Å in mass-weighted distance, and give 1.30 eV to phonons, so the emission peaks at 3.58 eV. Of that relaxation, 0.44 eV is the correction for the cell's size, mostly for the ions' polarisation beyond it. The motion and its forces are only those within the cell. By the forces that set off that motion, the phonons' mean energy is 40 meV, and so the Huang–Rhys factor is 33. That makes the band 0.54 eV wide at half its height in the cold, and 0.67 eV at 300 K. The two states' parabolas cross 2.5 eV up, which is the classical barrier to capture without light. Any error in HSE06's gap passes into these energies.", "Where La has a partly filled d or f shell, its levels are less sure, since r²SCAN misplaces such a shell. At a charge of −1 the extra electrons spread widely from each of the search's usual starting structures that settled in PBEsol, whose conduction band lies too low. So four distorted starting structures were relaxed again at a k-point where that band lies 0.14 eV higher. The lowest structure that kept those electrons localised gave no such state back at the usual k-point, with its atoms held. A DX centre isn't ruled out.", "At a charge of 0 the electron settles on La, whose empty 4f levels r²SCAN puts too low, so that charge's energy and levels aren't settled.", "These numbers aren't settled, and are only for information. With the Fermi level at the valence-band top, the formation energy came out at 0.79 eV at a charge of 0. A localised carrier's energy is from an orbital of the distorted cell without it, and moves with its band edge from r²SCAN to HSE06. Counted from the valence-band top, the runs put the level (+1/0) at 4.88 eV.", "O₂ is taken as no richer than at 1000 K and 1 bar, and all else is at 0 K. With the Fermi level less than 4.09 eV above the valence-band top its energy is below zero, so it would form until it had pushed the Fermi level back.", "Only the nearest neighbours are listed, so longer bonds may be left out. HSE06 often makes so wide a gap too narrow, by a few tenths of an eV or, in the widest, by over 2 eV, so levels may lie further from one edge or both than is given, and one just inside the true gap may be missed. The edges' error also passes into the formation energies of charged states, and of those with a shallow or localised carrier.", "The remaining notes are on the crystal's structure and ground state.", "Another structure of this formula, one from the Materials Project in space group P4_2/ncm, lies 13 meV per atom below the crystal."], "on_the_method": {"known_error": "Twenty donors' levels were 0.15 eV from measured ones on average, but the seven deeper than 0.1 eV were 0.4 off and the worst 1.4; formation energies were 0.5 eV off for Schottky and Frenkel pairs, nearly all in halides, and a like calculation of neutral oxygen vacancies was 0.8 eV off."}}, "run_times": {"this_property": ["Our DFT code, r²SCAN single point (7 atoms, 100 k-points): 8 s on 4 vCPUs (AMD EPYC).", "Our DFT code, HSE06 single point with band energies (7 atoms, 75 k-points, bands at 3 k-points): 24 s on 16 vCPUs (AMD EPYC).", "Our DFT code, r²SCAN single point with band energies (7 atoms, 243 k-points, bands at 4 k-points): 8 s on 4 vCPUs (AMD EPYC).", "Our DFT code, r²SCAN DFPT Γ-point phonons, permittivity and Born charges with their ground state (7 atoms, 100 k-points, further k-points of its own for the field's response): 38 s on 4 vCPUs (AMD EPYC).", "pydefect, finite-size charge corrections, 19 runs: 2 to 3 s each on 4 vCPUs, summing to 51 s.", "Its runs, timed or not, include those on the perfect crystal, and any on an element, but not those behind its hull of competing phases."]}}